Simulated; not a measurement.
{"material": "amorphous SiO₂/largely crystalline HfO₂ with an oxide layer of 75% Al and 25% Po", "family": "dipole layers between amorphous silica and largely crystalline hafnia", "design": {"dopant": "Po", "codopant": "Al", "share": 75}, "added_cations_1e14_per_cm2": {"Al": 5.44, "Po": 1.81}, "method": "Learned potentials made this structure. NEP89 quenched the two films, and PET-MAD relaxed them, and then, with every mass set to 25 u, melted the middle of the stack at 5000 K, held it at 3200 K for 4.5 ps, cooled it to 1400 K in 9 ps and then to 100 K, and relaxed it. r²SCAN at 500 eV (PAW, Γ point, dipole correction) then relaxed it for up to 12 steps, towards 0.12 eV/Å. Atoms tagged 0 stayed where the potentials put them, and those tagged 2 moved as one body. The undoped stacks' and crystalline oxides' values were calculated beforehand in the DFT code, with the same PAW files. A threshold shift is the vacuum step of a blank, which is the same stack with a layer of HfO₂, less this stack's.", "check_against_measurements": "This method missed its check: for six elements, differences between mean shifts were 0.32 V off, where 0.25 was allowed and predicting no change gives 0.44. That supports a large change's direction, and not its size. The other quantities are unchecked. Measured with Al alone, in other stacks: +40 mV for each 10¹⁴/cm² (Suarez-Segovia et al., IEEE Electron Device Letters), and +0.12 V for 0.56 nm of its oxide (Zheng et al., IEEE Transactions on Electron Devices, 2022). No measured shift was compared for Po.", "limits": "There is no silicon channel, gate metal or fixed charge, and the layer was put at the interface by hand. The potentials have no explicit long-range electrostatics. PET-MAD's energies favour large dipoles more than r²SCAN's do, so it probably exaggerates differences between layers. The slab's free faces can set its gap. The melt's height is fixed by an assumed volume for each oxide, which the added thickness mostly repeats.", "note": "This is one small glass. Its step scatters from glass to glass by 0.6 to 1.2 V, depending on the layer, so only the mean of many is a prediction. A state's shares are as the DFT code divides it among the atoms, and another division would give other shares.", "zero_of_the_shifts": "The blank only adds HfO₂ to HfO₂, which should shift nothing, yet its vacuum step lies 0.26 ± 0.05 V from that of the stack with no layer, for an unknown cause. So the zero of these shifts is unsure by about that much, and those from the blank were mostly more negative than the measured ones.", "threshold_shift_of_all_cells_V": {"mean": -0.368, "standard_error": 0.079, "cells": 126, "mean_from_the_stack_with_no_layer": -0.106}, "r2SCAN": {"vacuum_step_hafnia_less_silica_eV": -2.388, "slab_gap_eV": 3.345, "highest_filled_state_shares": {"O": 0.96, "Si": 0.03, "Hf": 0.0, "Po": 0.0, "Al": 0.01}, "lowest_empty_state_shares": {"O": 0.46, "Si": 0.02, "Hf": 0.07, "Po": 0.45, "Al": 0.01}, "threshold_shift_V": 0.96, "largest_force_left_eV_per_angstrom": 0.081, "dopants": {"Al": {"effective_coordination_number": 4.14, "oxygen_bond_angstrom": 1.787, "share_of_its_oxygens_on_Si": 0.39, "share_of_its_oxygens_on_Hf": 0.65}, "Po": {"effective_coordination_number": 3.05, "oxygen_bond_angstrom": 2.011, "share_of_its_oxygens_on_Si": 0.43, "share_of_its_oxygens_on_Hf": 0.57}}, "Si_O_Si_bridges": 40, "oxygens_on_one_Si": 16, "O_O_bonds": 0}, "structure_from_the_learned_potentials": {"cell_angstrom": [10.5, 10.5, 29.0], "elements": "O Si Si Si O O O Si O O O Si Si O Si O Si Si Si O Si O O Si O O O Si Si O O O O O Si O O Si O O Si O O O O Si O O Si O O O O Si O Si O O O Si Si O O Si O O O O O O O O O O O O O O O Hf O O O Hf O O O Hf O O Hf O Hf O O O O Hf O O O Hf O O Hf O O Hf Hf Hf O O O Hf O Hf O O O O O Hf Hf Hf Hf O O O Hf Hf O O Hf O O O Hf Hf Hf O Hf O O O O Po O Al O O Al O O Po Al O O O O Al O Al O Al O", "tags": "001111000001101110010001101001100011101001111100110101001111100011011110122121111112121212212111211222211221211221212212121221111222122211212221111111111111111111111", "positions_angstrom": [[3.377, 3.662, 6.042], [4.443, 4.417, 7.026], [7.122, 6.523, 9.233], [3.582, 0.658, 15.263], [6.781, 7.971, 12.524], [10.155, 5.819, 11.567], [4.053, 10.207, 8.49], [3.452, 9.07, 7.488], [10.32, 10.194, 5.855], [0.429, 7.787, 7.139], [9.6, 4.135, 7.353], [3.238, 10.245, 12.378], [4.994, 0.191, 9.713], [0.727, 4.237, 5.398], [0.688, 3.919, 15.509], [5.266, 1.748, 9.387], [9.792, 7.203, 10.856], [1.226, 7.245, 8.487], [0.24, 4.218, 8.472], [2.064, 7.682, 14.828], [5.361, 7.169, 6.97], [0.87, 9.965, 8.31], [9.397, 2.346, 5.365], [8.072, 8.888, 12.679], [0.555, 1.357, 10.24], [4.699, 8.564, 6.584], [8.054, 1.846, 10.182], [9.644, 3.925, 5.766], [10.428, 0.563, 8.985], [2.181, 6.116, 12.617], [9.152, 10.183, 9.508], [4.219, 6.012, 6.903], [7.773, 5.666, 7.998], [6.551, 6.678, 5.978], [1.711, 2.089, 11.176], [5.003, 3.663, 11.084], [9.959, 3.723, 9.811], [0.819, 9.331, 6.81], [10.467, 1.036, 18.155], [2.749, 7.837, 8.325], [1.814, 3.294, 6.245], [8.407, 7.176, 9.956], [2.09, 0.89, 12.237], [2.41, 10.358, 16.111], [0.144, 4.065, 17.092], [2.701, 7.433, 13.282], [6.019, 4.172, 6.633], [0.948, 5.666, 8.583], [7.886, 0.243, 10.331], [6.515, 10.108, 9.756], [9.992, 1.498, 7.732], [9.457, 8.285, 12.062], [1.41, 1.772, 5.834], [4.328, 2.989, 9.794], [2.364, 9.515, 6.359], [7.235, 5.285, 6.488], [2.557, 8.766, 12.37], [2.918, 2.324, 10.153], [0.507, 7.742, 9.884], [8.833, 3.11, 10.82], [6.2, 4.69, 11.443], [4.112, 3.984, 8.55], [5.928, 7.349, 8.498], [10.37, 1.303, 6.151], [6.158, 5.832, 10.317], [9.468, 2.678, 12.277], [1.483, 3.366, 7.843], [7.965, 10.382, 11.936], [4.297, 10.385, 11.157], [7.698, 4.132, 11.225], [4.278, 7.304, 13.817], [8.346, 4.826, 5.372], [5.289, 8.605, 16.38], [3.5, 5.427, 21.818], [10.499, 0.176, 21.815], [3.86, 9.777, 18.533], [6.999, 7.955, 21.628], [3.661, 4.367, 18.304], [1.398, 3.446, 11.932], [3.813, 7.367, 15.897], [5.277, 7.358, 19.842], [1.82, 1.435, 19.97], [7.344, 7.049, 17.713], [10.5, 3.953, 23.204], [0.737, 8.903, 17.538], [8.748, 2.66, 23.575], [6.405, 4.532, 18.694], [1.749, 1.29, 22.097], [4.499, 5.546, 16.102], [5.249, 7.912, 23.583], [3.5, 3.952, 23.2], [8.979, 9.287, 19.282], [5.251, 1.289, 22.098], [8.232, 9.266, 14.258], [1.82, 6.65, 19.949], [0.26, 4.782, 14.253], [3.498, 2.701, 21.614], [7.091, 2.877, 19.452], [5.251, 1.968, 19.848], [1.753, 5.1, 23.634], [3.499, 0.174, 21.812], [8.75, 6.545, 22.115], [1.749, 2.659, 23.568], [8.888, 9.99, 16.586], [1.789, 5.333, 18.12], [8.75, 10.356, 23.631], [0.0, 5.429, 21.822], [7.22, 8.056, 19.477], [10.499, 9.209, 23.21], [3.873, 3.368, 16.386], [1.484, 3.933, 19.52], [5.25, 2.658, 23.57], [10.492, 2.705, 21.616], [7.51, 8.417, 16.098], [5.25, 5.099, 23.633], [0.005, 7.953, 19.438], [10.491, 7.956, 21.629], [8.747, 7.913, 23.59], [9.002, 3.947, 19.214], [6.998, 2.703, 21.615], [5.871, 3.445, 16.202], [8.749, 1.292, 22.1], [6.372, 5.41, 16.867], [5.252, 6.541, 22.111], [7.001, 3.952, 23.203], [8.743, 6.863, 20.055], [1.658, 9.239, 19.709], [8.683, 1.448, 19.99], [1.868, 0.139, 18.16], [3.5, 9.208, 23.207], [7.002, 5.428, 21.82], [1.751, 10.355, 23.628], [10.457, 2.556, 19.5], [5.248, 10.354, 23.629], [1.747, 7.913, 23.582], [8.751, 5.101, 23.635], [3.364, 8.038, 19.512], [3.37, 2.809, 19.51], [7.0, 9.207, 23.209], [3.005, 1.944, 17.737], [1.75, 6.542, 22.112], [7.0, 0.174, 21.815], [3.497, 7.952, 21.626], [10.446, 6.31, 18.174], [9.338, 7.431, 15.916], [9.523, 1.416, 13.831], [0.332, 2.34, 15.138], [5.996, 6.794, 13.528], [7.67, 1.832, 17.719], [2.172, 4.474, 16.037], [9.3, 5.0, 17.81], [8.153, 4.472, 16.558], [6.814, 9.727, 18.147], [0.078, 8.957, 15.632], [5.215, 10.048, 17.441], [6.705, 6.776, 15.163], [4.915, 0.755, 16.226], [7.926, 2.137, 14.713], [3.228, 2.202, 14.942], [0.834, 4.996, 12.567], [2.936, 7.083, 17.71], [8.682, 0.293, 18.242], [3.905, 10.39, 13.859], [7.489, 2.793, 16.249], [5.984, 5.203, 12.923]]}, "structure_after_r2SCAN": {"cell_angstrom": [10.5, 10.5, 29.0], "elements": "O Si Si Si O O O Si O O O Si Si O Si O Si Si Si O Si O O Si O O O Si Si O O O O O Si O O Si O O Si O O O O Si O O Si O O O O Si O Si O O O Si Si O O Si O O O O O O O O O O O O O O O Hf O O O Hf O O O Hf O O Hf O Hf O O O O Hf O O O Hf O O Hf O O Hf Hf Hf O O O Hf O Hf O O O O O Hf Hf Hf Hf O O O Hf Hf O O Hf O O O Hf Hf Hf O Hf O O O O Po O Al O O Al O O Po Al O O O O Al O Al O Al O", "tags": "001111000001101110010001101001100011101001111100110101001111100011011110122121111112121212212111211222211221211221212212121221111222122211212221111111111111111111111", "positions_angstrom": [[3.377, 3.662, 6.042], [4.443, 4.417, 7.026], [7.135, 6.534, 9.221], [3.858, 0.807, 15.073], [6.871, 8.014, 12.371], [10.171, 5.864, 11.569], [4.053, 10.207, 8.49], [3.452, 9.07, 7.488], [10.32, 10.194, 5.855], [0.429, 7.787, 7.139], [9.6, 4.135, 7.353], [3.317, 10.306, 12.289], [5.041, 0.223, 9.635], [0.727, 4.237, 5.398], [0.877, 3.965, 15.417], [5.308, 1.778, 9.319], [9.812, 7.233, 10.83], [1.226, 7.245, 8.487], [0.24, 4.218, 8.472], [2.252, 7.778, 14.725], [5.361, 7.169, 6.97], [0.87, 9.965, 8.31], [9.397, 2.346, 5.365], [8.121, 8.974, 12.555], [0.583, 1.364, 10.228], [4.699, 8.564, 6.584], [8.083, 1.876, 10.083], [9.644, 3.925, 5.766], [10.428, 0.563, 8.985], [2.249, 6.166, 12.538], [9.172, 10.17, 9.497], [4.219, 6.012, 6.903], [7.773, 5.666, 7.998], [6.551, 6.678, 5.978], [1.74, 2.112, 11.146], [5.037, 3.648, 11.081], [9.987, 3.747, 9.821], [0.819, 9.331, 6.81], [10.791, 1.217, 17.93], [2.749, 7.837, 8.325], [1.814, 3.294, 6.245], [8.424, 7.193, 9.942], [2.129, 0.92, 12.227], [2.704, 10.517, 15.946], [0.378, 4.094, 17.032], [2.818, 7.482, 13.156], [6.019, 4.172, 6.633], [0.948, 5.666, 8.583], [7.892, 0.282, 10.243], [6.548, 10.125, 9.644], [9.992, 1.498, 7.732], [9.523, 8.364, 12.002], [1.41, 1.772, 5.834], [4.36, 2.992, 9.777], [2.364, 9.515, 6.359], [7.235, 5.285, 6.488], [2.63, 8.829, 12.281], [2.964, 2.309, 10.143], [0.53, 7.762, 9.877], [8.862, 3.102, 10.79], [6.239, 4.669, 11.43], [4.112, 3.984, 8.55], [5.928, 7.349, 8.498], [10.37, 1.303, 6.151], [6.202, 5.818, 10.316], [9.544, 2.626, 12.205], [1.483, 3.366, 7.843], [7.962, 10.45, 11.841], [4.373, 10.451, 11.09], [7.729, 4.096, 11.261], [4.415, 7.37, 13.622], [8.346, 4.826, 5.372], [5.528, 8.781, 16.178], [3.832, 5.658, 21.587], [10.83, 0.407, 21.584], [4.178, 9.979, 18.347], [7.33, 8.185, 21.397], [3.973, 4.551, 18.073], [1.437, 3.48, 11.892], [4.071, 7.529, 15.7], [5.593, 7.549, 19.631], [2.14, 1.643, 19.734], [7.623, 7.18, 17.531], [10.831, 4.184, 22.973], [1.038, 9.053, 17.33], [9.08, 2.89, 23.344], [6.673, 4.692, 18.524], [2.081, 1.52, 21.867], [4.733, 5.696, 15.877], [5.58, 8.142, 23.353], [3.832, 4.182, 22.97], [9.291, 9.479, 19.023], [5.583, 1.519, 21.867], [8.288, 9.403, 14.116], [2.128, 6.854, 19.728], [0.363, 4.837, 14.202], [3.83, 2.931, 21.384], [7.408, 3.057, 19.254], [5.574, 2.126, 19.64], [2.085, 5.33, 23.404], [3.831, 0.404, 21.581], [9.081, 6.776, 21.884], [2.08, 2.89, 23.338], [9.201, 10.199, 16.335], [2.097, 5.511, 17.95], [9.081, 10.587, 23.401], [0.332, 5.66, 21.592], [7.533, 8.247, 19.251], [10.83, 9.439, 22.98], [4.116, 3.548, 16.132], [1.834, 4.135, 19.358], [5.581, 2.889, 23.339], [10.824, 2.935, 21.386], [7.75, 8.59, 15.919], [5.582, 5.329, 23.403], [0.318, 8.14, 19.203], [10.822, 8.187, 21.398], [9.078, 8.143, 23.359], [9.274, 4.167, 19.07], [7.33, 2.933, 21.384], [6.122, 3.606, 16.032], [9.08, 1.523, 21.87], [6.612, 5.559, 16.695], [5.583, 6.771, 21.881], [7.332, 4.182, 22.972], [9.07, 7.074, 19.824], [1.973, 9.431, 19.499], [9.035, 1.646, 19.761], [2.175, 0.322, 17.961], [3.831, 9.438, 22.976], [7.333, 5.658, 21.589], [2.082, 10.585, 23.398], [10.777, 2.79, 19.231], [5.58, 10.585, 23.399], [2.078, 8.143, 23.351], [9.083, 5.331, 23.405], [3.685, 8.239, 19.293], [3.708, 2.997, 19.278], [7.331, 9.437, 22.979], [3.321, 2.13, 17.512], [2.081, 6.772, 21.881], [7.332, 0.405, 21.584], [3.829, 8.183, 21.396], [10.752, 6.466, 17.937], [9.578, 7.595, 15.747], [9.698, 1.448, 13.775], [0.539, 2.39, 15.036], [6.134, 6.843, 13.39], [7.973, 1.998, 17.527], [2.358, 4.588, 15.886], [9.562, 5.18, 17.636], [8.414, 4.633, 16.384], [7.108, 9.86, 17.883], [0.34, 9.072, 15.46], [5.5, 10.227, 17.224], [6.9, 6.937, 15.002], [5.213, 0.91, 15.994], [8.12, 2.218, 14.579], [3.508, 2.341, 14.709], [0.894, 5.045, 12.504], [3.251, 7.253, 17.521], [9.033, 0.492, 18.001], [4.095, 10.449, 13.712], [7.737, 2.96, 16.073], [6.051, 5.212, 12.911]]}, "run_times": ["melt and quench of 2 cells with the learned potential PET-MAD, 64 runs (165 atoms): 3,810 to 7,407 s each on 4 vCPUs (AMD EPYC).", "r²SCAN relaxation, 127 runs (165 atoms): 298 to 1,766 s each on 16 vCPUs (AMD EPYC, Intel Xeon).", "HSE06 single point, 4 runs (165 atoms): 636 to 881 s each on 16 vCPUs (AMD EPYC, Intel Xeon)."]}